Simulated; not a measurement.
{"formula": "Sc5MnCo6", "space_group": "Immm", "property": "magnetocrystalline anisotropy and orbital moments", "method": {"name": "r²SCAN with spin–orbit coupling, in the projected form, by second variation, summed by tetrahedra, without the spins' canting", "program": "dft", "known_error": "On 20 ferromagnetic metals in our tests, given their measured structures and orders, it had the measured easy direction for 16 and the anisotropy constant within a factor of two for 10, but another order can reverse its sign. r²SCAN has no unique form for spins that can tilt. On 60 random magnets with small cells, in the DFT code but with smearing, older PAW data and coarser k-meshes, the spin–orbit part in its multicollinear form, which we trust less, differed from the projected form's by a median of 21%, and had the other sign for 6."}, "notes": ["The anisotropy field is 2K/M, the magnetic hardness is √(K/μ₀M²), and the bound on the energy product is for a coercivity as large as that field.", "The anisotropy is for 0 K, and includes the dipolar energy. We haven't tested the orbital moments against measurements.", "An element's sites are numbered as they come in the structure.", "The remaining notes are on the crystal's structure and ground state.", "r²SCAN puts the magnetic metals Cr, Fe and Co too low in energy beside many of their compounds, so one that has been made can seem unstable, most of all where that element is among its competing phases.", "r²SCAN can give a metal moments that are too large, or that the real one lacks, and can choose the wrong order."], "structure": {"cell": {"a": 4.35, "b": 6.194, "c": 13.085}, "sites": [["Sc", "2a", 0, 0, 0], ["Sc", "4i", 0, 0, 0.3393], ["Sc", "4j", 0.5, 0, 0.1685], ["Mn", "2d", 0.5, 0, 0.5], ["Co", "4h", 0, 0.2414, 0.5], ["Co", "8l", 0, 0.2561, 0.162]], "relaxed_in": "r²SCAN", "starting_structure": "a calculated one from the Alexandria database"}, "values": {"anisotropy_constant_MJ_per_m3": 0.064, "anisotropy_energy_meV_per_magnetic_atom": 0.01, "easy_axis": "a", "hard_axis": "c", "direction_is_clear_of_the_k_point_error": true, "anisotropy_field_T": 0.44, "magnetic_hardness_parameter": 0.78, "bound_on_the_energy_product_kJ_per_m3": 27, "spin_magnetisation_T": 0.37, "orbital_moments_μB": {"spins along a": {"Sc1": -0.007, "Sc2": -0.007, "Sc3": -0.008, "Mn": 0.014, "Co1": 0.038, "Co2": 0.038}, "spins along b": {"Sc1": -0.007, "Sc2": -0.007, "Sc3": -0.007, "Mn": 0.014, "Co1": 0.038, "Co2": 0.037}}}, "ground_state": {"method": "r²SCAN", "program": "dft", "energy_above_hull_meV_per_atom": 48, "magnetic_order": "ferromagnetic"}, "notes_on_the_results": {"notes": ["Spin–orbit coupling is added to the collinear state by second variation. In r²SCAN the spin moments within atomic spheres are Sc1 −0.39, Sc2 −0.37, Sc3 −0.38, Mn 3.36, Co1 1.15, Co2 1.11 μB. The magnetic atoms are taken to be those of Mn, Co1 and Co2.", "The easiest direction is a. Spins along b cost 0.0101 meV per magnetic atom more, and along c, the hardest, 0.0128. The barrier between the first two is K = 0.064 MJ/m³, to within about 0.009 from the k-points and how they are summed.", "In meV per magnetic atom, the energy along b less that along a is made of +0.0080 from spin–orbit coupling in second variation with smearing, −0.0007 from removing the smearing and +0.0029 from the dipolar fields between the atoms (without a sample's shape). Half the change in each element's spin–orbit energy is Sc +0.0004, Mn +0.0034, Co +0.0040. That splits what two elements cause together equally between them, and would add up to the first part if second order were exact.", "Orbital moments are means over a site's atoms, projected on orthogonalised (Löwdin) atomic orbitals, in second variation, and positive where parallel to the atom's spin.", "The dipolar part is summed over the spin density of the run without spin–orbit coupling. It leaves out each atom's field on itself, taking an atom to be all the points that lie nearest to it. With touching spheres as the atoms, it would be +0.0028 meV per magnetic atom, in place of +0.0029.", "In its projected form, r²SCAN sees the spin density only along the direction that is being tested, so a tilt of the spins away from that direction has no exchange field. Symmetry lets the spins cant when they lie along some of these directions. The projected form leaves out the energy of that canting, which can exceed the whole anisotropy, and reverse its sign.", "The finest k-mesh has 1,944 points. The directions' energies are summed on it by tetrahedra, which have no smearing but converge more slowly with the k-mesh. The density, the spin and orbital moments and the elements' shares have a Gaussian smearing of 0.1 eV. The PAW data and the cutoff, of 561 eV, are the defaults of the DFT code."]}, "run_times": {"this_property": ["r²SCAN single point (12 atoms, 243 k-points, spin-polarised): 45 s on 4 vCPUs (Intel Xeon).", "NumPy and SciPy, dipolar sum over the spin density: 10 s on 4 vCPUs (Intel Xeon).", "r²SCAN single point with force-theorem magnetic anisotropy, continued from the converged state (12 atoms, 243 k-points, 1,944-point k-mesh for the non-self-consistent bands, spin-polarised): 8.2 min on 4 vCPUs (Intel Xeon).", "Together these used 36 vCPU-minutes."]}}